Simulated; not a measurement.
{"formula": "CdCl2", "space_group": "R-3m", "property": "the optical frequencies, with the atoms that move in each", "method": {"name": "lattice dynamics at Γ, starting from the crystal as relaxed in revPBE+D3", "program": "our DFT code", "run_in": "revPBE+D3", "as_run": ["Our DFT code calculated the vibrations at Γ by perturbation theory in revPBE+D3, for the relaxed crystal."], "in_general": "The harmonic frequencies at the zone centre of the primitive cell are calculated in the ground state's own method and magnetic order, for a metal or an insulator. They leave out the longitudinal shift, anharmonicity and the rest of the zone, so they can't show that a crystal is stable. Against 15 or more crystals' measurements, r²SCAN's and HSE06's highest frequency was typically 2 or 3% off, more if soft. Our DFT code gives the force constants, or VASP the forces on displaced atoms, from which our own scripts take them. The scripts impose the crystal's symmetry and the acoustic sum rule, and find the modes."}, "notes": ["Our DFT code calculated the vibrations at Γ by perturbation theory in revPBE+D3, for the relaxed crystal."], "structure": {"cell": {"a": 3.854, "c": 17.342}, "sites": [["Cd", "3a", 0, 0, 0], ["Cl", "6c", 0, 0, 0.2497]], "relaxed_in": "revPBE+D3", "starting_structure": "a measured one from the Crystallography Open Database"}, "values": {"lowest_optical_vibration_at_Γ_in_cm⁻¹": 127, "highest_vibration_at_Γ_without_the_longitudinal_shift_in_cm⁻¹": 227}, "notes_on_the_results": {"notes": ["Optical vibrations at Γ in cm⁻¹, each with the element that has the largest share of its kinetic energy: 127 (×2, 100% Cl), 147 (×2, 61% Cl), 200 (61% Cl), 227 (100% Cl). In a polar crystal these are the transverse frequencies.", "Each element's frequency in cm⁻¹, if one of its atoms moved in every primitive cell, all in step, with the other atoms held, as a root mean square over sites and directions: Cd 103 and Cl 150. That leaves out the forces between an atom and its own copies, the nearest 3.9 Å away, so an atom that moved alone could be far faster. The root mean square of all the frequencies at Γ, with the three acoustic ones as zero, is 136 cm⁻¹."]}, "run_times": {"this_calculation": ["Our DFT code, revPBE+D3 DFPT Γ-point phonons with their ground state (3 atoms, 196 k-points): 6 s on 4 vCPUs (AMD EPYC)."]}}